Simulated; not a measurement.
{"formula": "LaFe4Sb12", "space_group": "Im-3", "property": "sound speeds, the Debye temperature, and rough estimates of the thermal conductivity", "method": {"name": "Christoffel's equation for sound, starting from the crystal as relaxed in PBE", "program": "dft", "run_in": "PBE", "by_quantity": ["Debye temperature, longitudinal speed of sound, transverse speed of sound: PBE, from the elastic constants"], "in_general": "The elastic constants, from strained cells in the ground state's own method, give the speeds and the Debye temperature. Cahill's model gives the conductivity of a glass, and Slack's formula a rough one for the crystal, with no scattering calculated and the anharmonicity guessed from Poisson's ratio. In our test on 51 measured crystals, with r²SCAN's elastic constants, Slack's was typically off by a factor of 2.6, either way. The ground state's own program gives the stresses. Our own scripts fit the elastic constants to them, and apply the published formulas."}, "structure": {"cell": {"a": 9.189}, "sites": [["La", "2a", 0, 0, 0], ["Fe", "8c", 0.25, 0.25, 0.25], ["Sb", "24g", 0, 0.1628, 0.3351]], "relaxed_in": "PBE", "starting_structure": "a calculated one from the Materials Project"}, "values": {"longitudinal_sound_speed_of_a_polycrystal_in_km/s": 4.58, "shear_sound_speed_of_a_polycrystal_in_km/s": 2.7, "Debye_mean_of_the_sound_speeds_in_km/s": 2.98, "highest_sound_speed_in_any_direction_in_km/s": 4.94, "lowest_sound_speed_in_any_direction_in_km/s": 2.44, "acoustic_impedance_of_a_polycrystal_in_MRayl": 35.7, "Debye_temperature_from_the_elastic_constants_in_K": 313, "least_lattice_thermal_conductivity_at_300_K_by_Cahill's_model_in_W/(m_K)": 0.65, "lattice_thermal_conductivity_at_300_K_by_Slack's_formula_in_W/(m_K)": null}, "notes_on_the_results": {"notes": ["Sound, from the elastic constants by the DFT code's PBE: in a polycrystal 4.58 km/s lengthwise and 2.70 in shear, from a bulk modulus of 87.2 GPa, a shear modulus of 57.1 GPa and a density of 7.80 g/cm³. Its acoustic impedance is 35.7 MRayl.", "The three waves' speeds in km/s are 4.94, 2.44 and 2.44 along a. Over all directions they range from 2.44 to 4.94.", "Debye temperature: 313 K, from a mean speed of 2.98 km/s, which is over the single crystal's directions and weights the slowest waves most.", "Cahill's model gives 0.65 W/(m K) at 300 K for the conductivity that its lattice would have as a glass, which is roughly the least that it could have.", "In PBE it is a metal, whose electrons carry and scatter heat, so Slack's estimate is left out."]}, "run_times": {"this_calculation": ["PBE relaxation in a fixed cell for the elastic constants, 3 runs (17 atoms, 9×9×9 k-mesh, spin-polarised): from 49 s (3 steps) to 24 min (5 steps) on 16 vCPUs, summing to 33 min."]}}